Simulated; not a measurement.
{"material": "amorphous Al₂Si₂O₇ on monolayer MoSe₂", "family": "amorphous insulators on monolayer channels", "design": {"channel": "MoSe2", "host": "Si", "guest": "Al", "share": 0.5, "nitrogen": 0}, "what": "one periodic stack of amorphous Al₂Si₂O₇ and monolayer MoSe₂, with two interfaces", "formula": "Al26Mo12H8O95Se24Si26", "method": "A stack is periodic, with one perfect trigonal prismatic sheet of 12 formula units between the two faces of a film of the insulator. The film was melted and quenched alone by the learned potential PET-MAD, with every mass set to 25 u, and four hydrogens on each face, which extra anions balance (two H₂O in an oxide). Restraints kept it within 21 Å, the anions apart, and each hydrogen on an anion near its face. That potential, with D3's dispersion, laid the sheet on the film and set the stack's height. Then r²SCAN+rVV10 relaxed its atoms for up to about eight steps at Γ, and r²SCAN at one other k-point lined up the sheet and the film's middle by the potentials at their atoms. The insulator's edges are medians over 6 cells of the glass alone, which PET-MAD quenched and r²SCAN relaxed. They are from PBE0 with 1/ε∞ of exact exchange, in one snapshot of PET-MAD's zero-point and 300 K vibrations. The sheet is cut from the 2H crystal, as r²SCAN+rVV10 relaxes that. Its edges are the free sheet's in HSE06, each moved as spin–orbit coupling moves r²SCAN's. The code is our DFT code, but for the crystal, the spin–orbit shifts and the glass's ε∞, which are VASP's.", "check_against_measurements": {"summary": "This method failed its check, against 20 barriers for holes by photoemission on MoS₂ and WS₂ of one or more layers. A change of insulator was 1.31 eV off (root mean square), where 0.5 was allowed and predicting no change gives 1.28. The values were 1.0 eV off, and the worst, one each of TiO₂ and ZnO, 2.5 eV. Three changes of channel on silica were 0.95 eV off, against 0.57. Six conduction edges by internal photoemission were from 0.4 eV too low to 1.4 eV too high. These figures are from before hydrogen was tethered to the anions in the melt. The channel's gap, which the barrier for electrons subtracts, is unchecked, as are the density, the permittivity and the bonds.", "properties": {}}, "caveats": ["The barriers rest on the dipoles of the film's faces, which the potential and the assumed amount of hydrogen set, and the standard errors leave that out. The potential feels no long-range field, and nothing keeps a film unpolarised. So a stack's barriers are for the film's middle, between faces whose own can differ by 2 eV. An insulator that is grown on a sheet may meet it quite differently, and its screening of the sheet's gap isn't included.", "A stack has a gap if r²SCAN gives it over 0.3 eV at its one k-point. The others are averaged in, and the mean is unsound if they are the majority.", "By our own rule, a cell is partly crystallised if its cations' strongest Bragg peak is over half a perfect crystal's. Glassy ones have 0.15 to 0.4 of it, and some lie between.", "The hybrid's gaps of these glasses can miss those of real films by about 2 eV either way. Silica's is 9.9 eV against a measured 8.9 (Afanas'ev and Stesmans, 2000).", "The quick quench leaves defects in some films, such as molecules of water, or silicon with under four anions."], "this_stack": {"electron_barrier_ev": 2.045, "hole_barrier_ev": 4.712, "r2scan_gap_at_one_k_point_ev": 1.981}, "mean_of_all_stacks": {"electron_barrier_ev": 2.171, "hole_barrier_ev": 4.585, "percent_with_a_gap": 100.0}, "partly_crystallised": false, "strongest_bragg_peak_of_the_cations": 0.25, "closest_pair_across_without_hydrogen": {"atoms": "Se–Al", "angstrom": 2.65}, "hydrogens_on_no_anion": 0, "oxygens_with_two_or_more_hydrogens": 1, "silicons_with_under_four_anions": 0, "quench_ps": 13.8, "structure_from_learned_potential": {"lattice_angstrom": [[11.46, 0.0, 0.0], [-5.73, 9.924, 0.0], [0.0, 0.0, 27.138]], "sites_fractional": [["Mo", 0.1874, 0.6991, 0.0586], ["Se", 0.851, 0.3662, 0.9973], ["Se", 0.8501, 0.3662, 0.118], ["Mo", 0.3512, 0.0328, 0.0588], ["Se", 0.0187, 0.6994, 0.9989], ["Se", 0.0211, 0.7023, 0.1185], ["Mo", 0.185, 0.1996, 0.0592], ["Se", 0.8515, 0.866, 0.998], ["Se", 0.8517, 0.8664, 0.1204], ["Mo", 0.3521, 0.5322, 0.0586], ["Se", 0.0176, 0.198, 0.998], ["Se", 0.0174, 0.1995, 0.1199], ["Mo", 0.5189, 0.866, 0.0586], ["Se", 0.1853, 0.532, 0.9974], ["Se", 0.1852, 0.5317, 0.1194], ["Mo", 0.5177, 0.366, 0.0586], ["Se", 0.1848, 0.0336, 0.9981], ["Se", 0.1851, 0.0335, 0.1203], ["Mo", 0.6851, 0.6995, 0.0592], ["Se", 0.3511, 0.3652, 0.9977], ["Se", 0.3516, 0.3661, 0.1198], ["Mo", 0.8508, 0.0318, 0.0591], ["Se", 0.5192, 0.6993, 0.9978], ["Se", 0.5176, 0.6993, 0.1197], ["Mo", 0.6836, 0.1984, 0.0582], ["Se", 0.352, 0.8663, 0.9975], ["Se", 0.3526, 0.8663, 0.1191], ["Mo", 0.8501, 0.5324, 0.0587], ["Se", 0.5171, 0.1991, 0.9973], ["Se", 0.5178, 0.1993, 0.1196], ["Mo", 0.0185, 0.8686, 0.059], ["Se", 0.6847, 0.533, 0.9976], ["Se", 0.684, 0.5314, 0.1197], ["Mo", 0.0182, 0.3656, 0.0585], ["Se", 0.6852, 0.0318, 0.9975], ["Se", 0.6841, 0.0333, 0.1196], ["O", 0.3515, 0.0479, 0.5775], ["O", 0.0988, 0.0338, 0.4557], ["Si", 0.6517, 0.2266, 0.8021], ["Al", 0.0863, 0.7206, 0.2217], ["O", 0.2672, 0.0151, 0.7521], ["O", 0.7163, 0.6357, 0.2413], ["Al", 0.938, 0.2933, 0.5679], ["Al", 0.5456, 0.9349, 0.8071], ["Al", 0.5984, 0.7848, 0.7406], ["Al", 0.9821, 0.724, 0.5774], ["Si", 0.6789, 0.494, 0.8116], ["O", 0.8699, 0.9093, 0.5066], ["O", 0.7007, 0.9632, 0.3389], ["Al", 0.2841, 0.1605, 0.4344], ["O", 0.4855, 0.7818, 0.3871], ["O", 0.5008, 0.3948, 0.6994], ["O", 0.0209, 0.5198, 0.6961], ["O", 0.0125, 0.5508, 0.2105], ["O", 0.524, 0.453, 0.8044], ["O", 0.1729, 0.0812, 0.8304], ["O", 0.1289, 0.3205, 0.6987], ["Al", 0.8195, 0.6225, 0.4528], ["O", 0.069, 0.0846, 0.7454], ["Si", 0.9738, 0.5118, 0.5081], ["O", 0.5737, 0.6684, 0.4511], ["O", 0.8504, 0.7416, 0.3274], ["O", 0.5109, 0.0191, 0.3673], ["Si", 0.8362, 0.0285, 0.5015], ["Si", 0.5432, 0.9049, 0.3472], ["Al", 0.3896, 0.2879, 0.2927], ["O", 0.5093, 0.3825, 0.2465], ["O", 0.7435, 0.634, 0.8429], ["Si", 0.0513, 0.9781, 0.6193], ["O", 0.3929, 0.3983, 0.3393], ["O", 0.7654, 0.2338, 0.7629], ["O", 0.9302, 0.7857, 0.4373], ["O", 0.3764, 0.8664, 0.7904], ["Si", 0.8052, 0.6038, 0.3535], ["O", 0.3347, 0.189, 0.4974], ["O", 0.0407, 0.811, 0.5221], ["O", 0.7021, 0.3709, 0.8312], ["O", 0.6407, 0.4257, 0.6127], ["Al", 0.4318, 0.627, 0.6684], ["O", 0.6671, 0.9793, 0.5051], ["O", 0.6939, 0.3153, 0.3959], ["O", 0.1778, 0.9783, 0.65], ["O", 0.3045, 0.0509, 0.3961], ["Al", 0.581, 0.3637, 0.3784], ["O", 0.8658, 0.1172, 0.554], ["O", 0.5769, 0.9527, 0.5888], ["Si", 0.2728, 0.6269, 0.5213], ["Si", 0.3317, 0.0228, 0.6353], ["O", 0.3287, 0.5211, 0.4091], ["Si", 0.9058, 0.4199, 0.2403], ["Al", 0.0665, 0.9112, 0.8469], ["O", 0.1587, 0.3808, 0.3342], ["O", 0.9992, 0.7987, 0.2352], ["Si", 0.7416, 0.1155, 0.7251], ["O", 0.2722, 0.4977, 0.5418], ["Al", 0.2747, 0.1406, 0.5569], ["O", 0.8552, 0.9414, 0.2713], ["O", 0.4758, 0.2248, 0.3327], ["O", 0.9369, 0.8212, 0.6127], ["O", 0.0972, 0.7065, 0.6278], ["O", 0.6654, 0.0998, 0.6739], ["Si", 0.7886, 0.6597, 0.7201], ["O", 0.6334, 0.3313, 0.5138], ["O", 0.0097, 0.0708, 0.6519], ["O", 0.5293, 0.2043, 0.7683], ["O", 0.2841, 0.4409, 0.7971], ["Al", 0.5271, 0.8336, 0.538], ["O", 0.1026, 0.0473, 0.5664], ["Si", 0.444, 0.6677, 0.4276], ["O", 0.8662, 0.2745, 0.2158], ["Si", 0.4027, 0.066, 0.3522], ["Al", 0.1045, 0.4429, 0.6685], ["Al", 0.5446, 0.9462, 0.6524], ["O", 0.7668, 0.4288, 0.2408], ["O", 0.4397, 0.1422, 0.6678], ["Si", 0.2042, 0.1072, 0.7731], ["Al", 0.2642, 0.7337, 0.6217], ["Al", 0.7218, 0.3887, 0.5669], ["O", 0.4594, 0.8469, 0.2957], ["O", 0.3682, 0.8967, 0.6475], ["O", 0.3253, 0.9766, 0.3033], ["O", 0.2339, 0.1748, 0.2716], ["O", 0.5777, 0.7168, 0.5461], ["Si", 0.6029, 0.6289, 0.5057], ["Si", 0.9935, 0.8875, 0.4829], ["O", 0.3465, 0.7478, 0.564], ["O", 0.8827, 0.125, 0.7166], ["O", 0.8991, 0.5426, 0.5568], ["Al", 0.4227, 0.4366, 0.7551], ["Si", 0.2409, 0.8658, 0.7718], ["O", 0.7063, 0.5569, 0.4028], ["O", 0.7478, 0.7648, 0.7492], ["Si", 0.5771, 0.4829, 0.6502], ["O", 0.3268, 0.2866, 0.59], ["O", 0.907, 0.9082, 0.827], ["Al", 0.8627, 0.417, 0.3995], ["Si", 0.2717, 0.3892, 0.3718], ["O", 0.4856, 0.4704, 0.5177], ["O", 0.7511, 0.536, 0.7567], ["O", 0.4823, 0.0157, 0.2236], ["Al", 0.4974, 0.3306, 0.4893], ["Al", 0.7398, 0.7708, 0.8179], ["O", 0.1972, 0.2494, 0.4072], ["O", 0.9592, 0.368, 0.5111], ["Al", 0.8748, 0.802, 0.2683], ["O", 0.389, 0.7137, 0.4788], ["O", 0.0359, 0.864, 0.907], ["Al", 0.6974, 0.095, 0.5589], ["O", 0.1338, 0.622, 0.5093], ["O", 0.1871, 0.7672, 0.7231], ["Si", 0.663, 0.4731, 0.2601], ["Si", 0.9988, 0.3309, 0.3305], ["O", 0.9126, 0.1832, 0.3038], ["O", 0.9423, 0.7133, 0.7037], ["O", 0.9719, 0.4266, 0.2934], ["Al", 0.4448, 0.2219, 0.7208], ["O", 0.6958, 0.6254, 0.6718], ["O", 0.4614, 0.6006, 0.7303], ["O", 0.9175, 0.5647, 0.3635], ["Si", 0.0313, 0.1581, 0.7011], ["O", 0.0461, 0.3823, 0.6118], ["O", 0.3208, 0.2532, 0.7529], ["Al", 0.0241, 0.11, 0.4172], ["O", 0.2541, 0.7939, 0.2332], ["O", 0.6115, 0.0921, 0.8352], ["O", 0.7385, 0.6234, 0.5068], ["O", 0.4706, 0.5316, 0.6263], ["O", 0.9521, 0.0313, 0.3634], ["O", 0.5446, 0.8017, 0.6767], ["O", 0.8993, 0.5205, 0.4587], ["O", 0.4598, 0.3195, 0.4262], ["O", 0.5963, 0.798, 0.8118], ["O", 0.7629, 0.2592, 0.5795], ["O", 0.6756, 0.4816, 0.3203], ["O", 0.2714, 0.6015, 0.6542], ["O", 0.9554, 0.3404, 0.3857], ["O", 0.1228, 0.8198, 0.8121], ["Si", 0.3788, 0.9059, 0.2638], ["O", 0.6414, 0.9648, 0.7508], ["O", 0.9093, 0.1214, 0.4559], ["Si", 0.0545, 0.672, 0.6906], ["Al", 0.3734, 0.4411, 0.569], ["Si", 0.8563, 0.0249, 0.3195], ["H", 0.201, 0.0799, 0.2699], ["H", 0.5716, 0.0811, 0.2339], ["H", 0.8827, 0.2192, 0.239], ["H", 0.6447, 0.643, 0.2254], ["H", 0.9352, 0.9794, 0.8025], ["H", 0.2984, 0.42, 0.8304], ["H", 0.0431, 0.787, 0.916], ["H", 0.2919, 0.5288, 0.7981]]}, "structure_after_r2scan": {"lattice_angstrom": [[11.46, 0.0, 0.0], [-5.73, 9.924, 0.0], [0.0, 0.0, 27.138]], "sites_fractional": [["Mo", 0.2385, 0.7275, 0.06], ["Se", 0.9014, 0.3945, 0.9977], ["Se", 0.8998, 0.3932, 0.1186], ["Mo", 0.401, 0.0605, 0.0598], ["Se", 0.0704, 0.7286, 0.0005], ["Se", 0.0707, 0.7296, 0.1199], ["Mo", 0.2352, 0.2275, 0.0602], ["Se", 0.9015, 0.8955, 0.9993], ["Se", 0.9013, 0.8955, 0.1218], ["Mo", 0.4016, 0.5603, 0.0599], ["Se", 0.0683, 0.227, 0.9987], ["Se", 0.0683, 0.2289, 0.1213], ["Mo", 0.5692, 0.8946, 0.0596], ["Se", 0.2364, 0.5611, 0.9982], ["Se", 0.2353, 0.5598, 0.1214], ["Mo", 0.5685, 0.3942, 0.0596], ["Se", 0.2344, 0.0613, 0.9986], ["Se", 0.2363, 0.0623, 0.1219], ["Mo", 0.736, 0.7277, 0.0602], ["Se", 0.4014, 0.3936, 0.9987], ["Se", 0.4022, 0.3941, 0.1212], ["Mo", 0.9009, 0.0613, 0.0603], ["Se", 0.5692, 0.7271, 0.9988], ["Se", 0.5686, 0.7273, 0.1213], ["Mo", 0.7339, 0.2265, 0.0588], ["Se", 0.4026, 0.8945, 0.9983], ["Se", 0.4035, 0.8946, 0.1207], ["Mo", 0.9004, 0.5601, 0.0594], ["Se", 0.5668, 0.227, 0.998], ["Se", 0.5686, 0.2272, 0.1209], ["Mo", 0.069, 0.8976, 0.0604], ["Se", 0.735, 0.5615, 0.9982], ["Se", 0.7349, 0.5598, 0.121], ["Mo", 0.0687, 0.395, 0.0593], ["Se", 0.7353, 0.0601, 0.9981], ["Se", 0.7341, 0.0616, 0.1211], ["O", 0.3386, 0.0408, 0.5768], ["O", 0.0878, 0.0277, 0.4556], ["Si", 0.6403, 0.2184, 0.8019], ["Al", 0.0815, 0.7231, 0.2171], ["O", 0.2579, 0.0104, 0.751], ["O", 0.7031, 0.6311, 0.2425], ["Al", 0.9249, 0.2853, 0.5678], ["Al", 0.5327, 0.9263, 0.8069], ["Al", 0.5852, 0.7764, 0.7406], ["Al", 0.9692, 0.7164, 0.5765], ["Si", 0.6686, 0.486, 0.8111], ["O", 0.8584, 0.9016, 0.5059], ["O", 0.6887, 0.9559, 0.3392], ["Al", 0.2737, 0.1557, 0.4339], ["O", 0.4732, 0.7741, 0.3863], ["O", 0.4869, 0.386, 0.6993], ["O", 0.0082, 0.5133, 0.6956], ["O", 0.0104, 0.5514, 0.2126], ["O", 0.5143, 0.446, 0.8035], ["O", 0.1554, 0.0725, 0.8287], ["O", 0.1171, 0.3126, 0.6975], ["Al", 0.8079, 0.6155, 0.4521], ["O", 0.0583, 0.0758, 0.7421], ["Si", 0.9615, 0.5044, 0.508], ["O", 0.5614, 0.6614, 0.4509], ["O", 0.8409, 0.7343, 0.3265], ["O", 0.4989, 0.0121, 0.3675], ["Si", 0.825, 0.0209, 0.5009], ["Si", 0.5309, 0.8984, 0.3464], ["Al", 0.3795, 0.2815, 0.2926], ["O", 0.4993, 0.3741, 0.2466], ["O", 0.7337, 0.6262, 0.8421], ["Si", 0.0378, 0.9701, 0.6179], ["O", 0.3823, 0.3922, 0.3392], ["O", 0.7551, 0.2259, 0.763], ["O", 0.9196, 0.7784, 0.4371], ["O", 0.3642, 0.8602, 0.7891], ["Si", 0.7933, 0.5968, 0.3529], ["O", 0.3241, 0.1829, 0.4969], ["O", 0.03, 0.8042, 0.5216], ["O", 0.6911, 0.3629, 0.8306], ["O", 0.6282, 0.418, 0.6128], ["Al", 0.4186, 0.6191, 0.6683], ["O", 0.6555, 0.9708, 0.5043], ["O", 0.6819, 0.3089, 0.3968], ["O", 0.1639, 0.9703, 0.6489], ["O", 0.2944, 0.0447, 0.3971], ["Al", 0.5695, 0.3565, 0.3779], ["O", 0.8533, 0.1096, 0.5534], ["O", 0.5652, 0.9451, 0.5881], ["Si", 0.2608, 0.6196, 0.521], ["Si", 0.3185, 0.0152, 0.6346], ["O", 0.3162, 0.5134, 0.4092], ["Si", 0.8996, 0.4204, 0.2408], ["Al", 0.0526, 0.903, 0.8468], ["O", 0.1468, 0.3743, 0.3342], ["O", 0.9886, 0.7938, 0.2337], ["Si", 0.7295, 0.1078, 0.7248], ["O", 0.2596, 0.4901, 0.5416], ["Al", 0.2626, 0.1338, 0.5561], ["O", 0.8442, 0.935, 0.2716], ["O", 0.4644, 0.2176, 0.333], ["O", 0.9232, 0.8131, 0.6116], ["O", 0.0844, 0.6993, 0.627], ["O", 0.6515, 0.0925, 0.674], ["Si", 0.7758, 0.6516, 0.7201], ["O", 0.6206, 0.3235, 0.5139], ["O", 0.995, 0.0632, 0.6496], ["O", 0.5199, 0.1969, 0.767], ["O", 0.2728, 0.4337, 0.7973], ["Al", 0.5151, 0.8256, 0.5373], ["O", 0.0903, 0.0395, 0.5651], ["Si", 0.432, 0.6607, 0.4269], ["O", 0.8557, 0.2744, 0.2159], ["Si", 0.3899, 0.0583, 0.3523], ["Al", 0.0919, 0.436, 0.6684], ["Al", 0.5326, 0.939, 0.6517], ["O", 0.7617, 0.4314, 0.2409], ["O", 0.4249, 0.1351, 0.6673], ["Si", 0.1901, 0.0986, 0.7718], ["Al", 0.2515, 0.7263, 0.6213], ["Al", 0.7087, 0.3803, 0.5669], ["O", 0.4489, 0.8437, 0.2947], ["O", 0.356, 0.8898, 0.6465], ["O", 0.3105, 0.9682, 0.3043], ["O", 0.2198, 0.1699, 0.2752], ["O", 0.5669, 0.7099, 0.5462], ["Si", 0.591, 0.6219, 0.5055], ["Si", 0.983, 0.8809, 0.4822], ["O", 0.3347, 0.7396, 0.5639], ["O", 0.8706, 0.1178, 0.7153], ["O", 0.8864, 0.5347, 0.5567], ["Al", 0.41, 0.4293, 0.7555], ["Si", 0.2288, 0.8596, 0.7707], ["O", 0.6944, 0.5516, 0.4024], ["O", 0.7342, 0.7553, 0.7496], ["Si", 0.5634, 0.4744, 0.6502], ["O", 0.3131, 0.2787, 0.5895], ["O", 0.8906, 0.8989, 0.8292], ["Al", 0.8507, 0.4091, 0.3994], ["Si", 0.2605, 0.3824, 0.3713], ["O", 0.474, 0.4634, 0.5177], ["O", 0.7404, 0.5272, 0.756], ["O", 0.4781, 0.0274, 0.2273], ["Al", 0.4865, 0.3246, 0.4886], ["Al", 0.7247, 0.7612, 0.8186], ["O", 0.1864, 0.2429, 0.4069], ["O", 0.9481, 0.361, 0.5112], ["Al", 0.8652, 0.7965, 0.2675], ["O", 0.3774, 0.7065, 0.4786], ["O", 0.0283, 0.8577, 0.9068], ["Al", 0.6848, 0.0869, 0.5576], ["O", 0.1216, 0.615, 0.5094], ["O", 0.1755, 0.7622, 0.7216], ["Si", 0.6528, 0.4687, 0.2597], ["Si", 0.9867, 0.3243, 0.3307], ["O", 0.9004, 0.1764, 0.3045], ["O", 0.9293, 0.7064, 0.703], ["O", 0.959, 0.4205, 0.2948], ["Al", 0.4304, 0.2127, 0.721], ["O", 0.6821, 0.617, 0.6719], ["O", 0.449, 0.5927, 0.7302], ["O", 0.905, 0.5579, 0.3646], ["Si", 0.0186, 0.1502, 0.6992], ["O", 0.0306, 0.3743, 0.6121], ["O", 0.3086, 0.2462, 0.7535], ["Al", 0.0137, 0.1042, 0.4168], ["O", 0.2502, 0.8013, 0.2297], ["O", 0.5989, 0.0837, 0.8346], ["O", 0.7271, 0.6168, 0.5063], ["O", 0.4573, 0.5233, 0.6262], ["O", 0.9391, 0.0232, 0.3639], ["O", 0.5314, 0.794, 0.6765], ["O", 0.8871, 0.5133, 0.4589], ["O", 0.4489, 0.3147, 0.4258], ["O", 0.5821, 0.789, 0.8113], ["O", 0.75, 0.2506, 0.579], ["O", 0.6642, 0.4742, 0.3202], ["O", 0.2584, 0.5942, 0.6539], ["O", 0.9442, 0.3331, 0.3863], ["O", 0.1092, 0.8151, 0.81], ["Si", 0.3705, 0.907, 0.2633], ["O", 0.6304, 0.9571, 0.7507], ["O", 0.9002, 0.1163, 0.4561], ["Si", 0.0419, 0.6655, 0.6899], ["Al", 0.3611, 0.4336, 0.5686], ["Si", 0.8442, 0.0179, 0.3196], ["H", 0.1878, 0.0781, 0.2661], ["H", 0.5707, 0.0835, 0.2368], ["H", 0.8721, 0.217, 0.2378], ["H", 0.639, 0.639, 0.2215], ["H", 0.9169, 0.9777, 0.8088], ["H", 0.2615, 0.3868, 0.8282], ["H", 0.0488, 0.7909, 0.9183], ["H", 0.2883, 0.5226, 0.8052]]}, "definitions": "The barrier for holes is the channel's valence edge less the insulator's, and that for electrons is the insulator's conduction edge less the channel's. By our own rule, the glass's valence edge passes over one filled level for every 20 anions, which in oxides usually puts it 0.2 to 0.7 eV under the highest, and with nitrogen can put it further. Its conduction edge passes over up to as many empty levels that are spread over fewer than ten atoms.", "run_times": ["r²SCAN and HSE06 on the channel in our DFT code, 2 runs (3 to 12 atoms): 10 to 58 s each on 16 vCPUs (AMD EPYC).", "melt, quench and vibrations of the glass with PET-MAD, 6 runs (121 atoms): 1,973 to 2,787 s each on 4 vCPUs (AMD EPYC).", "r²SCAN relaxation of the glass in our DFT code, 6 runs (121 atoms): 88 to 274 s each on 16 vCPUs (AMD EPYC).", "levels of the glass in our DFT code, once with HSE06 and twice with dielectric-dependent PBE0, 6 runs (121 atoms): 221 to 248 s each on 16 vCPUs (AMD EPYC).", "melt and quench of the film with PET-MAD, 16 runs (155 atoms): 986 to 2,612 s each on 4 vCPUs (AMD EPYC, Intel Xeon).", "relaxation of the sheet on the film with PET-MAD and D3, 16 runs (191 atoms): 326 to 920 s each on 4 vCPUs (AMD EPYC, Intel Xeon).", "r²SCAN+rVV10 relaxation of the stack in our DFT code, 16 runs (191 atoms): 73 to 183 s each on 16 vCPUs (AMD EPYC, Intel Xeon)."]}